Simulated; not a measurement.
{"step": "WF6* + Al* → WF5* + AlF*", "face": "W(110)", "about": "Part of a network of reactions for the thermal atomic layer deposition of W on itself. The slab was cut from the crystal at rev-vdW-DF2's lattice (a = 3.172 Å), and is 6.7 Å thick, with its lowest 50% of atoms held. In rev-vdW-DF2's tests of this slab with Cl, CO and an adatom, a finer k-mesh than the energies' moved an energy of adsorption by up to 0.04 eV (2.1%), a wider cell (where the site was the same) by 0.010 eV (0.5%), and more held layers by 0.02 eV (0.8%), where the percentages are of those energies' mean size.", "method": "Plane-wave PAW DFT in our DFT code. rev-vdW-DF2 made the structures and vibrations, from starts that learned potentials proposed, and r²SCAN+rVV10, optB88-vdW and RPBE are single points on those structures. optB88-vdW is close kin to rev-vdW-DF2, so their agreement shows little, and RPBE has no dispersion, so it binds large fragments too weakly. A star marks what is adsorbed. Each fragment is alone in its cell on a clean face, where a film that grows is crowded and rough. Energies are electronic, with no zero-point energy unless they say so. The slab is W64, with its lowest 32 atoms held, in a cell of 1.14 nm² by 25 Å, with a dipole correction. Its k-mesh is 3×3 for structures and 3×3 for energies, which are extrapolated from a Gaussian smearing of 0.2 eV. Each energy had a search for lower electronic states. rev-vdW-DF2's also tested for a magnet, and the other methods have spin only where it found one. Wavenumbers are with the slab held still, so by the reduced mass the stretch of a bond to one of its atoms is too low, by up to about half where that atom is much the lighter. Reactants and products are each at their lowest found, and apart, from runs that aren't among those timed here. For a metal complex that any cycle doses, a whole silane, H2, O2, O3 and N2O, that is only among the forms in which it lands from the gas. Atoms count as bonded within 1.22 times the sum of their covalent radii plus 0.1 Å, and hollows of different stacking aren't told apart.", "search": "The learned potential PET-MAD began 36 scans and 80 guesses with the bonds half made, and refined the lowest, which it also tried at 24 other places. Another learned potential climbed from 32 copies of the lowest tops. DFT tried 3 of the lowest paths, and a lower one may exist. Moves between sites and conformers are taken to be faster than the step. One calculator jumped between all these structures, which is the likely cause of any warning on its trajectory's energy.", "known_errors": ["Against 15 barriers of small molecules on Ru, Rh, Ir and NiAl, derived from measurements (three are those of functionals that match molecular beams, one of them RPBE), the mean absolute error was 0.41 eV (46% of the mean size) in rev-vdW-DF2, 0.50 (55%) in r²SCAN+rVV10, 0.35 (39%) in optB88-vdW and 0.16 (18%) in RPBE. On average rev-vdW-DF2 put the 7 from the gas 0.56 eV (77%) too low, the 5 splittings on the surface 0.29 eV (31%) too low and the 3 recombinations 0.28 eV (22%) too high. In rev-vdW-DF2, 29 differences between them of over 0.2 eV (0.87 on average) were 58% off, and 86% had the right sign. So rev-vdW-DF2 missed our pass mark (0.2 eV and 25%, with differences under 50% off and 85% right in sign). RPBE met it. Trends between faces are barely tested. No measured case had a halogen, a precursor or a large ligand, or was on Mo or a silicide.", "In all 26 whole reactions that were checked against tabulated enthalpies (of metal halides, carbonyls and RuO₄), all four methods put the way from the gaseous precursor to the film too far uphill, by a mean 1.6 to 1.9 eV a molecule (47% to 57% of the mean size). Their spread doesn't show this error, and how it's shared among the steps is unknown.", "A random 162 steps were searched again on PET-MAD alone, about three times as hard and from another seed. In rev-vdW-DF2 its top was over 0.1 eV lower (about 14% of a typical barrier) in 24, and that much higher in 11. Only 10 of the lower ones were converged saddles that lead to the products, and those were at most 0.5 eV lower.", "As a test of the program alone, VASP made r²SCAN+rVV10 single points on the same structures for 1099 steps of smaller fragments without spin. Its barriers differed from our DFT code's by a mean 0.004 eV (0.6% of their mean size), and by at most 0.03."], "outcome": "The top is a saddle that was converged on DFT's forces, with a negative curvature along its mode. DFT relaxations from its two sides gave the structures before and after it. Those could stop at 0.05 eV/Å, so either may be a shelf and no true minimum. It's the highest point of a path of several stages, not all of which DFT followed.", "top_above_the_reactants_eV": {"rev-vdW-DF2": 0.24, "r²SCAN+rVV10": 0.4, "optB88-vdW": 0.24, "RPBE": 0.15, "range": "0.25 eV, 97% of their mean size (0.16 eV without RPBE)"}, "reaction_energy_eV": {"rev-vdW-DF2": -2.78, "r²SCAN+rVV10": -2.92, "optB88-vdW": -2.67, "RPBE": -2.55, "range": "0.37 eV, 14% of their mean size (0.25 eV without RPBE)", "signs": "agree"}, "rates": {"about": "By transition-state theory, at kT/h over the highest in free energy of the top and the two sides, with no tunnelling, diffusion or count of equivalent paths. Where two fragments meet, a constant is per site, and is to be multiplied by both coverages. The adsorbate's atoms vibrate harmonically on a rigid slab, with imaginary modes and those under 50 cm⁻¹ raised to that, which understates the entropy of what is loosely bound.", "°C": [200, 300, 400], "forward": {"rev-vdW-DF2_zero_point_change_to_the_top_eV": -0.01, "rev-vdW-DF2_prefactor_over_the_top_at_300_°C_per_s": "3.5e+12", "log10_rate_constant_per_s": {"rev-vdW-DF2": [10.1, 10.5, 10.8], "r²SCAN+rVV10": [8.4, 9.2, 9.7], "optB88-vdW": [10.1, 10.5, 10.8], "RPBE": [11.1, 11.3, 11.5], "range": [2.7, 2.1, 1.8], "range_without_RPBE": [1.7, 1.3, 1.1]}}, "backward": {"rev-vdW-DF2_zero_point_change_to_the_top_eV": -0.03, "rev-vdW-DF2_prefactor_over_the_top_at_300_°C_per_s": "1.5e+13", "log10_rate_constant_per_s": {"rev-vdW-DF2": [-18.8, -13.2, -9.2], "r²SCAN+rVV10": [-21.9, -15.8, -11.5], "optB88-vdW": [-17.6, -12.2, -8.4], "RPBE": [-15.3, -10.3, -6.8], "range": [6.6, 5.5, 4.7], "range_without_RPBE": [4.3, 3.6, 3.1]}}}, "in_rev-vdW-DF2": {"apart": {"WF6*": "F to 1 W (×3)", "Al*": "Al to 4 W", "AlF*": "Al to 4 W", "WF5*": "W to 4 W; F to 1 W (×4)"}, "along_the_path": {"before": {"eV_against_the_top_on_the_structures_mesh": -0.26, "parting_W1–F7_Å": 1.86, "forming_F7–Al8_Å": 4.22, "bonded": "F to 1 W (×3); Al to 4 W"}, "top": {"eV_against_the_top_on_the_structures_mesh": 0.0, "parting_W1–F7_Å": 1.93, "forming_F7–Al8_Å": 2.48, "bonded": "F to 1 W (×2); Al to 4 W"}, "after": {"eV_against_the_top_on_the_structures_mesh": -2.51, "parting_W1–F7_Å": 2.23, "forming_F7–Al8_Å": 1.79, "bonded": "W to 4 W; F to 1 W (×3); Al to 4 W"}}, "at_the_top": {"bonds_to_the_slab_Å": {"F5–W(s)": [2.22], "F6–W(s)": [2.19], "Al8–W(s)": [2.57, 2.6, 2.92, 2.93]}, "own_bonds_Å": {"W1–F2": 1.86, "W1–F3": 1.86, "W1–F4": 1.86, "W1–F5": 1.99, "W1–F6": 1.98, "W1–F7": 1.93}, "bader_charge_e": -0.09, "bader_charges_e": {"W1": 2.97, "F2": -0.58, "F3": -0.58, "F4": -0.59, "F5": -0.71, "F6": -0.71, "F7": -0.71, "Al8": 0.82}, "work_function_eV": {"clean": 5.02, "with_it": 5.29}, "d_band_centre_of_the_bonded_atoms_when_clean_eV": 0.0, "moment_of_the_cell_μB": 0.9, "largest_move_of_a_slab_atom_Å": 0.08, "wavenumbers_cm-1": "46i 34 45 72 80 84 109 116 125 159 183 211 222 224 236 247 251 280 420 435 471 617 626 670", "structure_Å": "W1 0.00 0.00 3.76; F2 1.33 -0.27 5.03; F3 -1.39 -0.08 5.00; F4 0.13 1.86 3.81; F5 1.32 0.08 2.27; F6 -1.27 0.21 2.25; F7 -0.17 -1.89 3.42; Al8 -1.26 -3.60 1.97; W(s) 1.47 0.23 0.07; W(s) -1.33 0.25 0.07; W(s) -2.24 -4.99 0.01; W(s) -3.11 -2.39 0.05; W(s) 0.52 -4.92 0.06; W(s) -0.35 -2.32 -0.07"}}, "notes": ["WF6* is taken as it lands from the gas, with no full bond from its W to the slab. A form with one may be much lower, and may be the one in which it lands on another face."], "run_times": ["a search for a fragment's poses with the learned potential PET-MAD (71 atoms): 492 s on 16 vCPUs (AMD EPYC).", "a search for a step's saddles with the learned potential PET-MAD (72 atoms): 2,494 s on 16 vCPUs (AMD EPYC).", "a run of our DFT code that needed more memory (72 atoms): 20,213 s on 16 vCPUs (Intel Xeon).", "rev-vdW-DF2 search for a saddle and its ends in our DFT code, with the learned potential PET-MAD choosing the steps (72 atoms): 9,353 s on 32 vCPUs (Intel Xeon).", "rev-vdW-DF2 relaxation of a slab in our DFT code (64 atoms): 78 s on 16 vCPUs (Intel Xeon).", "rev-vdW-DF2 single point on a slab in our DFT code, with a search for lower electronic states, 3 runs (64 to 72 atoms): 122 to 1,272 s each on 16 vCPUs (AMD EPYC, Intel Xeon).", "r²SCAN+rVV10 single point on a slab in our DFT code, with a search for lower electronic states, 2 runs (64 to 72 atoms): 151 to 3,074 s each on 16 vCPUs (AMD EPYC, Intel Xeon).", "optB88-vdW single point on a slab in our DFT code, with a search for lower electronic states, 2 runs (64 to 72 atoms): 45 to 279 s each on 16 vCPUs (AMD EPYC).", "RPBE single point on a slab in our DFT code, with a search for lower electronic states, 2 runs (64 to 72 atoms): 29 to 491 s each on 16 vCPUs (AMD EPYC, Intel Xeon).", "searches for saddles and their ends with a learned potential, and not DFT (72 atoms): 32 s on one shared H100.", "rev-vdW-DF2 search for a saddle and its ends in our DFT code, with the learned potential PET-MAD choosing the steps (72 atoms): 5,252 s on 16 vCPUs (Intel Xeon).", "rev-vdW-DF2 force constants of an adsorbate by finite differences in our DFT code, 2 runs (72 atoms): 1,212 to 1,269 s each on 16 vCPUs (AMD EPYC)."]}